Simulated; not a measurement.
{"formula": "EuRhF6", "space_group": "P-1", "property": "magnetic ground state among collinear orders", "method": {"name": "r²SCAN", "program": "dft", "known_error": "On compounds whose moments are Eu's in our tests, it told rightly whether a magnet has a net moment or is an antiferromagnet in 40 of 65, gave a net moment to 25 of the 51 antiferromagnets, and gave moments to all 6 that have no magnetic order. Its competing phases and elements may have used any of our builds. Put on one zero, their energies agreed within 0.13 meV per atom in nine of ten, but about one magnetic run in fifty ended in another state."}, "notes": ["The moments are spins alone, and a site's is that within a sphere whose radius is about 0.4 of its atom's shortest bond.", "r²SCAN puts Eu's filled 4f levels too high, which narrows the gap of a compound of divalent Eu or closes it, and its volume can be 5% too small. It also binds trivalent Eu too weakly, by about 0.6 eV for each Eu atom beyond its usual error, in our test against measurement.", "Beside the open 4f shell of trivalent Ce, Eu or Yb, the gap in r²SCAN usually opens at the 4f levels, and was 4 to 8 times too narrow in our tests on five oxides."], "caution": "Some of these results are doubtful; see the notes after them.", "values": {"magnetic_order": "ferromagnetic", "kind_of_order_is_decided_in_this_method": true, "net_moment_μB_per_formula_unit": 6.0, "magnetisation_T": 0.59, "site_moments_μB": {"Eu": 6.03, "Rh": -0.1}, "list_of_orders": [{"order": "parallel spins", "energy_meV_per_magnetic_atom": 0}, {"order": "spins opposed in none of the Eu–Eu pairs at 5.32 Å and half at 5.77 Å", "energy_meV_per_magnetic_atom": 3.1}, {"order": "spins opposed in none of the Eu–Eu pairs at 5.32 Å and all at 5.77 Å", "energy_meV_per_magnetic_atom": 6.0}, {"order": "spins opposed in 2/3 of the Eu–Eu pairs at 5.32 Å and 2/3 at 5.77 Å", "energy_meV_per_magnetic_atom": 6.1}]}, "structure": {"cell": {"a": 5.118, "b": 5.266, "c": 5.706, "alpha": 64.86, "beta": 65.79, "gamma": 62.12}, "sites": [["Eu", "1a", 0, 0, 0], ["Rh", "1h", 0.5, 0.5, 0.5], ["F", "2i", 0.132, 0.7252, 0.7274], ["F", "2i", 0.265, 0.5705, 0.2657], ["F", "2i", 0.4194, 0.1292, 0.7387]], "relaxed_in": "r²SCAN", "starting_structure": "a calculated one from the Alexandria database"}, "ground_state": {"method": "r²SCAN", "program": "dft", "energy_above_hull_meV_per_atom": 56}, "notes_on_the_results": {"notes": ["By their coarse meshes of k-points, the list's energies can be several meV off.", "The crystal's relaxation began in space group R-3 with 8 atoms in the primitive cell, and didn't keep that symmetry.", "Its Eu has a moment of about 6 μB, which marks it as trivalent, or nearly so. The real trivalent ion has no moment in its ground state, since its orbital moment, which is left out here, cancels its spin. r²SCAN also puts its one empty majority-spin 4f level at or just above the Fermi level, which closes any real gap or makes it far too narrow.", "This is the lowest state found from five collinear starts. The list's distances and energies, per Eu, are from rougher runs with fewer k-points, on the structure to which parallel spins first relaxed. With the two compared states relaxed and with the full k-points, the best other state (spins opposed in 2/3 of the pairs at 5.32 Å and 2/3 at 5.77 Å) lies 2.8 meV per Eu higher. The list leaves out further states, from +8.3 up.", "Parallel spins gain 13.5 meV per Eu by a distortion that changes the crystal's symmetry, to which an opposed order led, and the comparison allows for that. Much of that gain may come from another filling of the f orbitals, and not from the atoms' moves."]}}